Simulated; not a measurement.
{"formula": "LaMgCu", "space_group": "Pmma", "property": "optical response and colour of a metal", "method": {"name": "r²SCAN", "program": "dft", "known_error": "In our tests on 21 metals, its reflectance near 633 nm missed the measured one by 4 percentage points in the median, but by 19 to 28 in copper, TiN and AuAl₂, and in an earlier test by 38 in VN."}, "notes": ["The spectrum is that of independent particles, without local fields or spin–orbit coupling. The free electrons' damping isn't calculated, but taken as 0.1 eV. The transitions between bands are smeared by 0.1 eV, and their lifetimes, which would smooth peaks and dips, are left out.", "A reflectance is a flat surface's at normal incidence, and the colour is that of its mirror reflection in daylight. They and ε are means over polarisations. The film is free-standing and has that mean ε, and the sunlight is AM1.5G. The sphere is far smaller than the wavelength, and a value for a range is a mean over photon energy.", "r²SCAN puts the filled d bands of Cu too high, so any transitions from them begin too low, in a true metal by some tenths of an eV. r²SCAN misplaces the f levels of La, so the transitions from or to them are unreliable.", "The lowest plasmon is taken as the first energy at which ε₁ rises through zero with an ε₂ under 2, or under 5 if that zero is sharp. The strongest peak of energy loss can lie far higher. Over 8 eV ε₁ often grazes zero, so the plasmon can be many eV wide, and another zero could have counted. Its energy hasn't been tested against measurement."], "caution": "The crystal's structure or ground state is in some doubt; see the notes after the results.", "structure": {"cell": {"a": 13.585, "b": 4.089, "c": 7.838}, "sites": [["La", "2e", 0.25, 0, 0.1362], ["La", "4i", 0.0391, 0, 0.7639], ["Mg", "2f", 0.25, 0.5, 0.7829], ["Mg", "4j", 0.1325, 0.5, 0.4354], ["Cu", "2e", 0.25, 0, 0.5533], ["Cu", "4j", 0.0916, 0.5, 0.0502]], "relaxed_in": "r²SCAN", "starting_structure": "a calculated one from the Alexandria database"}, "values": {"unscreened_plasma_energy_of_free_electrons_eV": 3.02, "least_unscreened_plasma_energy_over_polarisations_eV": 2.75, "polarisation_of_plasmon_and_onset": "along b", "lowest_plasmon_eV": 11.22, "interband_onset_eV": null, "reflectance_percent": {"450 nm": 55, "550 nm": 62, "633 nm": 64, "650 nm": 64}, "permittivity_at_633_nm": {"ε1": -9.3, "ε2": 16}, "interband_ε2": {"0.5 eV": 93, "0.75 eV": 55, "1 eV": 39, "1.25 eV": 26, "1.5 eV": 22, "2 eV": 15, "3 eV": 8.4, "5 eV": 5.4}, "plasmonic_quality_−ε1/ε2_at_633_nm": 0.57, "colour_CIELAB": {"L*": 83, "a*": 0, "b*": 7, "C*": 7}, "sunlight_absorbed_by_an_opaque_piece_percent": 35, "daylight_through_a_10_nm_film_percent": 31, "width_of_hyperbolic_range_eV": 0.0, "absorption_of_a_small_sphere_in_water_um2_per_um3": {"400 to 700 nm": 24, "700 to 1350 nm": 5.1}, "mean_interband_ε2_from_800_to_2500_nm": 43}, "ground_state": {"method": "r²SCAN", "program": "dft", "energy_above_hull_meV_per_atom": 17, "magnetic_order": "none"}, "notes_on_the_results": {"notes": ["The free electrons' plasma energy is 3.02 eV (2.8 along a, 3.5 along b and 2.8 along c). The plasmon is given for light polarised along b, where the crystal conducts best. With the transitions between bands, the lowest plasmon lies at 11.22 eV, where that polarisation's ε₁ rises through zero and ε₂, with the free electrons' part, is 0.49.", "For light polarised along b, the ε₂ of the transitions between bands is already over 1 at 0.3 eV, the lowest energy that is looked at, so no onset is given. A clear window, in which it stays under 1 just above the plasmon, is looked for only where the plasmon lies under 5 eV.", "At 633 nm, depending on the polarisation, it reflects 65% along a, 62% along b and 65% along c, a contrast of 2 points by the unrounded values.", "The absorption of a small sphere of it in water has no strong, clear peak between 0.5 and 5 eV, but rises to 81 μm² per μm³ by 5 eV. The sphere's plasmon needs ε₁ near −3.5 and a small ε₂.", "The remaining notes are on the crystal's structure and ground state.", "Another structure of this formula, one from the Materials Project in space group P-62m, lies 8 meV per atom below the crystal."]}, "run_times": {"this_property": ["r²SCAN single point with independent-particle optics (18 atoms, 162 k-points, 317 bands, k·p interpolation between the k-points): 1.9 min on 16 vCPUs (Intel Xeon)."]}}